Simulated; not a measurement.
{"formula": "Rb2LiLa(BO3)2", "space_group": "P2_1/c", "property": "refractive index and optical absorption", "method": {"name": "r²SCAN by independent particles, moved to HSE06's gap, without excitons, local fields, phonons or spin–orbit coupling", "program": "dft", "known_error": "In our tests on 54 crystals with direct gaps over 1.2 eV, it missed the refractive index measured below the gap by 3% on average, while Abbe numbers were about a quarter too high, and absorption near the edge was often only half the measured."}, "notes": ["r²SCAN misplaces the f levels of La, so the transitions from or to them are unreliable.", "The remaining notes are on the crystal's structure and ground state.", "The gap in r²SCAN is typically 20 to 30% too narrow, by our tests."], "values": {"refractive_index_at_long_wavelengths": 1.66, "electronic_permittivity": 2.74, "refractive_index_at_589_nm": 1.67, "refractive_index_at_589_nm_by_polarisation": {"at 18° from c": 1.66, "along b": 1.67, "at 17° from a": 1.68}, "birefringence_at_long_wavelengths": 0.02, "birefringence_at_589_nm": 0.021, "abbe_number": 57, "onset_of_direct_absorption_at_1_per_μm_eV": 6.49, "onset_above_band_gap_eV": 0.67, "onset_of_direct_absorption_at_10_per_μm_eV": 6.93, "direct_absorption_at_589_nm_per_μm": 0, "efficiency_of_an_ideal_solar_cell_0.5_μm_thick_by_direct_absorption_percent": 0.0}, "structure": {"cell": {"a": 7.233, "b": 9.775, "c": 10.201, "beta": 90.81}, "sites": [["Rb", "4e", 0.18, 0.0774, 0.0808], ["Rb", "4e", 0.2548, 0.0895, 0.4569], ["Li", "4e", 0.0583, 0.1544, 0.756], ["La", "4e", 0.3562, 0.7336, 0.2601], ["B", "4e", 0.1765, 0.7279, 0.0048], ["B", "4e", 0.3458, 0.0659, 0.7695], ["O", "4e", 0.087, 0.6817, 0.8939], ["O", "4e", 0.0873, 0.7172, 0.61], ["O", "4e", 0.1956, 0.5152, 0.2981], ["O", "4e", 0.3177, 0.2044, 0.7473], ["O", "4e", 0.3693, 0.7196, 0.0097], ["O", "4e", 0.4805, 0.5093, 0.7423]], "relaxed_in": "r²SCAN", "starting_structure": "a measured one from the Crystallography Open Database"}, "ground_state": {"method": "r²SCAN", "program": "dft", "energy_above_hull_meV_per_atom": 0, "magnetic_order": "none"}, "notes_on_the_results": {"notes": ["Every transition is moved up by 1.07 eV, which makes the least direct gap 5.82 eV, as in HSE06. That is also its band gap.", "The transition across r²SCAN's least direct gap, at Γ, is weak: its Kane energy 2|p|²/m is 0.02 eV, as a mean over polarisations. The first transition at that point whose mean Kane energy is 1 eV or more lies 1.90 eV higher.", "Direct absorption that is under 1 per μm, but can still matter in a thick piece, begins at the least direct gap of 5.82 eV.", "Some polarisation reaches 1 per μm at 6.40 eV, and at 6.53 eV all of them do, a spread of 0.13 eV. The first polarisation lies at 17° from a and the last at 35° from c, 73° apart.", "Up to 13 eV, the mean ε₂, smoothed by 0.1 eV, has a peak of 3.4 at 9.7 eV.", "The onsets share the error of HSE06's gap. In our tests on crystals other than halides to which it gave 4 to 6 eV, HSE06 missed 14 measured band gaps by 0.4 eV on average, nearly always too narrow, and 28 edges of absorption by as much, either way."]}, "run_times": {"this_property": ["HSE06 single point with band energies (48 atoms, 12 k-points, bands at 6 k-points): 36 s on 32 vCPUs (AMD EPYC).", "r²SCAN single point with independent-particle optics (48 atoms, 24 k-points, 12-point k-mesh for the optics, 346 bands, k·p interpolation between the k-points): 67 s on 16 vCPUs (AMD EPYC).", "r²SCAN single point with independent-particle optics (48 atoms, 24 k-points, 1 k-point for the optics, 141 empty bands): 31 s on 16 vCPUs (AMD EPYC).", "Together these used 45 vCPU-minutes."]}}